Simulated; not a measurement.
{"series": "Core levels after adsorption of the compounds M(NMe2)4 on α-cristobalite SiO₂(101) with 2.4 OSiMe₃ and 2.4 OH per nm²", "what_changes": "the central atom M", "about": "These values are gathered from the members' own records, and the series may have further members that aren't given here. A pair of members is compared in the methods that have both. The methods disagree on it if two put it in opposite orders, each by more than any stated margin, and it's otherwise too close to tell if one is within that margin. Signs are counted likewise. A percentage is null where the mean size is within the margin. Agreement between methods doesn't show that they're right.", "quantities": [{"quantity": "shift of the named atom's line from the free molecule's, in eV", "methods_and_checks": ["Plane-wave PAW DFT in VASP 6.6.1, as the difference of total energies with and without a core hole, corrected on a surface for the hole's periodic images. Each functional takes the same structure, which r²SCAN+rVV10 in our DFT code relaxed, mostly from a learned potential's proposal. Each element's binding energies are tied to one measured line, so the functionals' agreement on their size shows little, and it's their changes between members that test them. The runs have a frozen core, and on our test molecules r²SCAN's 2p shifts of Al, Si, P and S were on average 6 to 7% larger than all-electron PySCF's, by up to 0.6 eV, and some metals' were off by as large a share or more. A small shift whose initial- and final-state parts nearly cancel can be off by a larger one. A member with unlike atoms of an element gives the sort that its note names. Unless the quantity names an element, that atom can be of another element from one member to the next, as the one that binds comes first. Outside metals each face has its own zero, its vacuum level, so a change of binding energy between faces includes that of their potentials, and spectra wouldn't show it as it stands. Members can differ in their site and coverage, and their own records have the known errors."], "members": [{"member": "Zr(NMe2)4", "note": "3d5/2 of Zr in Zr(NMe2)4 (which has no bond to the surface), bonded to 4 N; counted from free Zr(NMe2)4's Zr bonded to 4 N; its sort is unchecked against measurements", "r²SCAN": -0.64, "HSE06": -0.64, "PBEsol": -0.66}, {"member": "Sn(NMe2)4", "note": "3d5/2 of Sn in Sn(NMe2)4 (which has no bond to the surface), bonded to 4 N; counted from free Sn(NMe2)4's Sn bonded to 4 N; its sort is unchecked against measurements", "r²SCAN": -0.27, "HSE06": -0.27, "PBEsol": -0.32}], "agreement": {"margin": 0.1, "all methods": {"on_each_member's_sign": {"agree": 2, "disagree": 0}, "on_each_pair's_order": {"agree": 1, "disagree": 0}}, "HSE06 against r²SCAN": {"on_each_member's_sign": {"agree": 2, "disagree": 0}, "on_each_pair's_order": {"agree": 1, "disagree": 0}, "mean_difference": 0.0, "mean_absolute_difference_as_percent_of_the_mean_size": 0.0, "mean_absolute_difference_in_changes_between_members_as_percent_of_their_mean_size": 0.0}, "PBEsol against r²SCAN": {"on_each_member's_sign": {"agree": 2, "disagree": 0}, "on_each_pair's_order": {"agree": 1, "disagree": 0}, "mean_difference": -0.035, "mean_absolute_difference_as_percent_of_the_mean_size": 7.7, "mean_absolute_difference_in_changes_between_members_as_percent_of_their_mean_size": 8.1}}}, {"quantity": "N 1s binding energy from the clean face's vacuum level, in eV", "methods_and_checks": ["Plane-wave PAW DFT in VASP 6.6.1, as the difference of total energies with and without a core hole, corrected on a surface for the hole's periodic images. Each functional takes the same structure, which r²SCAN+rVV10 in our DFT code relaxed, mostly from a learned potential's proposal. Each element's binding energies are tied to one measured line, so the functionals' agreement on their size shows little, and it's their changes between members that test them. The runs have a frozen core, and on our test molecules r²SCAN's 2p shifts of Al, Si, P and S were on average 6 to 7% larger than all-electron PySCF's, by up to 0.6 eV, and some metals' were off by as large a share or more. A small shift whose initial- and final-state parts nearly cancel can be off by a larger one. A member with unlike atoms of an element gives the sort that its note names. Unless the quantity names an element, that atom can be of another element from one member to the next, as the one that binds comes first. Outside metals each face has its own zero, its vacuum level, so a change of binding energy between faces includes that of their potentials, and spectra wouldn't show it as it stands. Members can differ in their site and coverage, and their own records have the known errors."], "members": [{"member": "Zr(NMe2)4", "note": "1s of N in Zr(NMe2)4 (which has no bond to the surface), bonded to 2 C and Zr; its sort is unchecked against measurements", "r²SCAN": 402.03, "HSE06": 402.06, "PBEsol": 402.18}, {"member": "Sn(NMe2)4", "note": "1s of N in Sn(NMe2)4 (which has no bond to the surface), bonded to 2 C and Sn; the mean of 3 at 402.84 and 1 at 403.32 in r²SCAN; its sort is unchecked against measurements", "r²SCAN": 402.96, "HSE06": 403.03, "PBEsol": 403.07}], "agreement": {"margin": 0.1, "all methods": {"on_each_member's_sign": {"agree": 2, "disagree": 0}, "on_each_pair's_order": {"agree": 1, "disagree": 0}}, "HSE06 against r²SCAN": {"on_each_member's_sign": {"agree": 2, "disagree": 0}, "on_each_pair's_order": {"agree": 1, "disagree": 0}, "mean_difference": 0.05, "mean_absolute_difference_as_percent_of_the_mean_size": 0.0, "mean_absolute_difference_in_changes_between_members_as_percent_of_their_mean_size": 4.3}, "PBEsol against r²SCAN": {"on_each_member's_sign": {"agree": 2, "disagree": 0}, "on_each_pair's_order": {"agree": 1, "disagree": 0}, "mean_difference": 0.13, "mean_absolute_difference_as_percent_of_the_mean_size": 0.0, "mean_absolute_difference_in_changes_between_members_as_percent_of_their_mean_size": 4.3}}}, {"quantity": "C 1s binding energy from the clean face's vacuum level, in eV", "methods_and_checks": ["Plane-wave PAW DFT in VASP 6.6.1, as the difference of total energies with and without a core hole, corrected on a surface for the hole's periodic images. Each functional takes the same structure, which r²SCAN+rVV10 in our DFT code relaxed, mostly from a learned potential's proposal. Each element's binding energies are tied to one measured line, so the functionals' agreement on their size shows little, and it's their changes between members that test them. The runs have a frozen core, and on our test molecules r²SCAN's 2p shifts of Al, Si, P and S were on average 6 to 7% larger than all-electron PySCF's, by up to 0.6 eV, and some metals' were off by as large a share or more. A small shift whose initial- and final-state parts nearly cancel can be off by a larger one. A member with unlike atoms of an element gives the sort that its note names. Unless the quantity names an element, that atom can be of another element from one member to the next, as the one that binds comes first. Outside metals each face has its own zero, its vacuum level, so a change of binding energy between faces includes that of their potentials, and spectra wouldn't show it as it stands. Members can differ in their site and coverage, and their own records have the known errors."], "members": [{"member": "Zr(NMe2)4", "note": "1s of C in Zr(NMe2)4 (which has no bond to the surface), bonded to 3 H and N; its sort is unchecked against measurements", "r²SCAN": 290.1, "HSE06": 290.12, "PBEsol": 290.05}, {"member": "Sn(NMe2)4", "note": "1s of C in Sn(NMe2)4 (which has no bond to the surface), bonded to 3 H and N; the mean of 1 at 289.75 and 7 at 290.47 in r²SCAN; its sort is unchecked against measurements", "r²SCAN": 290.38, "HSE06": 290.4, "PBEsol": 290.31}], "agreement": {"margin": 0.1, "all methods": {"on_each_member's_sign": {"agree": 2, "disagree": 0}, "on_each_pair's_order": {"agree": 1, "disagree": 0}}, "HSE06 against r²SCAN": {"on_each_member's_sign": {"agree": 2, "disagree": 0}, "on_each_pair's_order": {"agree": 1, "disagree": 0}, "mean_difference": 0.02, "mean_absolute_difference_as_percent_of_the_mean_size": 0.0, "mean_absolute_difference_in_changes_between_members_as_percent_of_their_mean_size": 0.0}, "PBEsol against r²SCAN": {"on_each_member's_sign": {"agree": 2, "disagree": 0}, "on_each_pair's_order": {"agree": 1, "disagree": 0}, "mean_difference": -0.06, "mean_absolute_difference_as_percent_of_the_mean_size": 0.0, "mean_absolute_difference_in_changes_between_members_as_percent_of_their_mean_size": 7.1}}}]}